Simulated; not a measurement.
{"formula": "Cu15Zn4Si", "space_group": "P4/mmm", "property": "relaxed structure and formation energy", "method": {"name": "r²SCAN", "program": "dft", "known_error": "On alloys and other crystals with few anions or none in our tests, it missed measured formation enthalpies by 0.05 eV per atom and volumes by 1.5% on average. Its competing phases and elements may have used any of our builds. Put on one zero, their energies agreed within 0.13 meV per atom in nine of ten, but about one magnetic run in fifty ended in another state."}, "notes": ["A learned potential took the relaxation's first steps, and DFT finished it. No distortion of lower symmetry was looked for, except any that an order of spins or orbitals brings, so the crystal may be unstable against one.", "The hull is built from a list of measured and predicted phases of these elements, in the same method. Most of those were relaxed by a learned potential and then loosely by DFT, which in a few left the potential's cell as it was.", "In our tests the cohesive energies of 22 transition metals missed by 0.4 eV per atom on average, and a compound carries its elements' errors in proportion.", "The states at the Fermi level are averaged over about 0.1 eV.", "A label such as Cu1 counts that element's sites, in the structure's order.", "The formation energy is relative to fcc Cu, hcp Zn and diamond Si.", "Our list of phases has no other structure of this formula, so none was compared."], "structure": {"cell": {"a": 3.63, "c": 17.976}, "sites": [["Cu", "1a", 0, 0, 0], ["Cu", "2e", 0, 0.5, 0.5], ["Cu", "2g", 0, 0, 0.1983], ["Cu", "2g", 0, 0, 0.3995], ["Cu", "4i", 0, 0.5, 0.0968], ["Cu", "4i", 0, 0.5, 0.2991], ["Zn", "2h", 0.5, 0.5, 0.1989], ["Zn", "2h", 0.5, 0.5, 0.3996], ["Si", "1c", 0.5, 0.5, 0]], "relaxed_in": "r²SCAN", "before_relaxation": {"source": "a calculated one from the Alexandria database", "space_group": "P4/mmm", "cell": {"a": 3.669, "c": 18.336}, "sites": [["Cu", "1a", 0, 0, 0], ["Cu", "2e", 0, 0.5, 0.5], ["Cu", "2g", 0, 0, 0.1974], ["Cu", "2g", 0, 0, 0.3994], ["Cu", "4i", 0, 0.5, 0.0962], ["Cu", "4i", 0, 0.5, 0.2987], ["Zn", "2h", 0.5, 0.5, 0.1983], ["Zn", "2h", 0.5, 0.5, 0.3996], ["Si", "1c", 0.5, 0.5, 0]]}}, "values": {"formation_energy_eV_per_atom": -0.071, "energy_above_hull_meV_per_atom": 8, "cohesive_energy_eV_per_atom": 3.52, "band_gap_eV": 0.0, "states_at_fermi_level_per_eV_per_atom": 0.29, "unenhanced_sommerfeld_coefficient_mJ_per_K2_per_mol_of_atoms": 0.69, "density_g_per_cm3": 8.71, "volume_Å3_per_atom": 11.85, "magnetic_order": "none", "dimensions_of_bonding": 3, "is_polar": false, "nearest_neighbours_Å": {"Cu–Cu": 2.51, "Cu–Si": 2.51, "Cu–Zn": 2.56}, "neighbours": {"Cu1": "8 Cu at 2.51 Å and 4 Si at 2.57 Å [cuboctahedron]", "Cu2, Cu3, Cu4 and Cu6": "4 Zn at 2.56 to 2.57 Å and 8 Cu at 2.56 to 2.57 Å [cuboctahedron]", "Cu5": "8 Cu (2 at 2.51 and 6 at 2.57 Å), 2 Si at 2.51 Å and 2 Zn at 2.58 Å [cuboctahedron]", "Zn1 and Zn2": "12 Cu at 2.56 to 2.58 Å [cuboctahedron]", "Si": "12 Cu (8 at 2.51 and 4 at 2.57 Å) [cuboctahedron]"}, "shortest_distances_of_other_pairs_Å": {"Zn–Si": 3.58, "Zn–Zn": 3.61, "Si–Si": 3.63}, "lowest_mixture_of_other_formulas": [{"formula": "Cu3Zn", "space_group": "Pm-3m", "share_of_atoms": 0.716, "formation_energy_eV_per_atom": -0.076, "structure_is_by_analogy": true}, {"formula": "Cu4Si", "space_group": "P2_13", "share_of_atoms": 0.25, "formation_energy_eV_per_atom": -0.081, "structure_is_from": "our own calculations"}, {"formula": "Cu5Zn8", "space_group": "I-43m", "share_of_atoms": 0.034, "formation_energy_eV_per_atom": -0.126, "structure_is_from": "the Materials Project"}], "energy_above_that_mixture_meV_per_atom": 8}, "notes_on_the_results": {"notes": ["The relaxed crystal is itself among the listed phases, one from Alexandria.", "No lower state came from starting with parallel spins."]}, "run_times": {"relaxation_and_ground_state": ["The learned potential PET-MAD, first guess at the structure, which DFT may not use (20 atoms): 18 s on 4 vCPUs (AMD EPYC).", "r²SCAN single point, 4 runs (20 atoms): from 11 s (128 k-points, light settings) to 61 s (128 k-points, spin-polarised, light settings) on 4 vCPUs, summing to 2.0 min.", "r²SCAN single point (20 atoms, 900 k-points): 17 s on 16 vCPUs (AMD EPYC).", "r²SCAN relaxation (20 atoms, 162 k-points, 5 steps): 20 s on 16 vCPUs (Intel Xeon).", "r²SCAN single point with band energies (20 atoms, 256 k-points, bands at 124 k-points): 12 s on 16 vCPUs (AMD EPYC).", "Together these used 22 vCPU-minutes."]}}